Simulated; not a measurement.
{"formula": "Sr2NiCoO6", "space_group": "I4/mmm", "property": "band gap", "method": {"name": "HSE06, without phonons or spin–orbit coupling", "program": "dft", "known_error": "In our tests HSE06 and r²SCAN disagreed on which magnets are half-metals, as on Co₂MnSi and Co₂FeSi, and we have no test of one spin's gap against measurement."}, "notes": ["HSE06 exaggerates a metal's splitting of the spins, and can make a half-metal of one that really has no such gap, or no moments.", "The calculation keeps the crystal's symmetry, so it could miss a gap that needs orbitals or charges to order, or atoms to pair.", "The remaining notes are on the crystal's structure and ground state.", "r²SCAN+U can choose the wrong magnetic order, or give one to a crystal that really has none."], "caution": "The crystal's structure or ground state is in some doubt; see the notes after the results.", "structure": {"cell": {"a": 5.468, "c": 7.495}, "sites": [["Sr", "4d", 0, 0.5, 0.25], ["Ni", "2a", 0, 0, 0], ["Co", "2b", 0, 0, 0.5], ["O", "4e", 0, 0, 0.2591], ["O", "8h", 0.2478, 0.2478, 0]], "relaxed_in": "r²SCAN+U (U = 2.4 eV on Ni and 2.3 eV on Co)", "starting_structure": "a calculated one from the Alexandria database"}, "values": {"band_gap_eV": 0.0, "gap_of_one_spin_eV": 1.99, "sizes_of_the_largest_moments_within_atomic_spheres_μB": {"Co": 2.47, "Ni": 1.06, "O": 0.21}}, "ground_state": {"method": "r²SCAN+U", "program": "dft", "energy_above_hull_meV_per_atom": 107, "band_gap_eV": 0.0, "magnetic_order": "ferromagnetic"}, "notes_on_the_results": {"notes": ["It is a half-metal in HSE06: the minority spin has a gap of 1.99 eV, with the Fermi level about 0.2 eV above the gap's lower edge.", "In r²SCAN+U it isn't a half-metal.", "The remaining notes are on the crystal's structure and ground state.", "The crystal comes out as a metal with its U, which suits insulators: a U favours moments, and an order of charges or orbitals that would open a gap can be missed."]}, "run_times": {"this_property": ["HSE06 single point with band energies, 2 runs (10 atoms, 5×5×5 k-mesh, bands at 12 k-points, spin-polarised): 34 to 40 s each on 16 vCPUs (AMD EPYC).", "PBEsol+U single point, 6 runs (10 atoms, 3×3×3 k-mesh, spin-polarised): 4 to 11 s each on 4 vCPUs (Intel Xeon), summing to 56 s.", "PBEsol+U search for the lowest filling of the orbitals (10 atoms, 3×3×3 k-mesh, spin-polarised, light settings): 79 s on 4 vCPUs (Intel Xeon).", "Together these used 29 vCPU-minutes."]}}